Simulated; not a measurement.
{"formula": "Ni3Si", "space_group": "Pm-3m", "property": "dilute substitutional solute", "of": {"solute": "Ba"}, "method": {"name": "r²SCAN supercell, relaxed in a fixed cell and corrected for its strain", "program": "dft", "known_error": "In pure non-magnetic metals, plain r²SCAN missed 22 measured heats of solution by 0.13 eV on average and up to 0.5, 32 changes of volume by 0.6 Å³ and up to 3.8, with transition metals' the worst, and 18 bindings with a vacancy by 0.07 eV and up to 0.2, and all three heats at saturation were 0.3 to 0.7 eV too high; no compound was checked."}, "notes": ["One atom of Ba took the place of one of Si or Ni in a supercell of 64 atoms that repeats every 9.8 Å, and the atoms were relaxed in the fixed cell. Each of two unlike sites was calculated."], "caution": "Some of these results are doubtful; see the notes after them.", "values": {"replaces": "Si", "heat_of_solution_from_its_element_eV": 4.64, "chemical_potential_of_the_replaced_atom_for_that_heat_from_its_element_eV": -1.75, "heat_of_solution_at_saturation_eV": 4.76, "change_of_volume_Å3_per_solute_atom": 18.1}, "structure": {"cell": {"a": 3.464}, "sites": [["Ni", "3c", 0, 0.5, 0.5], ["Si", "1a", 0, 0, 0]], "relaxed_in": "r²SCAN", "starting_structure": "a calculated one from the Materials Project"}, "ground_state": {"method": "r²SCAN", "program": "dft", "energy_above_hull_meV_per_atom": 0, "magnetic_order": "none"}, "notes_on_the_results": {"notes": ["Its heat of solution on Si is 4.64 eV, counted from bcc Ba (space group Im-3m). That is for the growth of the host that favours the solute most, with a chemical potential, counted from the element at 0 K, of −1.75 eV for Si, in equilibrium with elemental Ni. The heat would be 7.52 eV on Ni, in the growth that favours each. So those differences needn't be site preferences. The Ba prefers the site of Si to that of Ni by 3.04 eV where the host is grown poorest in Si, and the site of Si to that of Ni by 2.40 eV where it is poorest in Ni. At saturation the heat on Si is 4.76 eV, with chemical potentials, counted from the elements at 0 K, of −0.12 eV for Ba and −1.75 eV for Si, in equilibrium with elemental Ni and solid BaNi₂Si from OQMD. That heat depends on how stable solid BaNi₂Si really is, for which only a predicted structure was used. The higher the heat at saturation, the less dissolves.", "With the Ba on Si, relaxing moves the nearest atoms: 12 Ni by 0.16 Å outwards. The Ba stays on the site, and as nearest neighbours has 12 Ni at 2.61 Å. By the cell's stress and the host's bulk modulus, each atom of Ba would swell the crystal by 18.1 Å³, or 175% of a mean atom's volume. For the fixed cell's strain, 0.24 eV has been taken off its energy there. For a large misfit, larger cells changed the heats by up to 0.2 eV in our three tests, and may change them by more. This state has no moments, and no run started with one on the solute.", "On Ni the Ba would change the volume by +22.7 Å³, and has 8 Ni at 2.55 Å and 4 Si at 2.74 Å.", "No site between the atoms was calculated. Each cell was relaxed again after the Ba had been pushed 0.3 Å off its place, so that no symmetry could hold it. That gained no more than 0.02 eV. A lower form may still have been missed. Zero-point motion and the entropy of vibrations are left out.", "The remaining notes are on the crystal's structure and ground state.", "Learned potentials relaxed some other structures of this formula and put them higher, and DFT didn't calculate them, so one may still be lower."]}, "run_times": {"this_property": ["Choice of a supercell: 2 s on 16 vCPUs (Intel Xeon).", "r²SCAN single point (4 atoms, 3,456 k-points): 8 s on 4 vCPUs (Intel Xeon 6975P-C).", "r²SCAN single point, 2 runs (4 atoms, 3,456 k-points): 8 to 9 s each on 4 vCPUs (AMD EPYC).", "r²SCAN single point, 4 runs (64 atoms): from 23 s (3×3×3 k-mesh, spin-polarised) to 61 s (6×6×6 k-mesh) on 16 vCPUs (AMD EPYC), summing to 2.6 min.", "r²SCAN relaxation in a fixed cell, 6 runs (64 atoms, 3×3×3 k-mesh): from 15 s (4 steps) to 89 s (5 steps) on 16 vCPUs (AMD EPYC), summing to 4.4 min.", "Together these used 1.9 vCPU-hours.", "Its runs, timed or not, include those on the perfect crystal, but not any shared ones behind its elements' energies and its competing phases."]}}